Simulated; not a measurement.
{"formula": "CoAs3", "space_group": "Im-3", "property": "relaxed structure and ground state", "method": {"name": "revPBE", "program": "dft", "in_general": "The crystal is relaxed with density functional theory in a plane-wave PAW code, using revPBE, a GGA functional, with spin. DFT starts from a learned potential's guess (PET-MAD or PET-OMat) where that lies near the starting structure, and from the starting structure too where the guess goes far. A few collinear magnetic orders are tried wherever a moment survives, and the relaxation keeps the starting symmetry unless such an order lowers it. All this is at 0 K, for perfectly ordered crystals, without zero-point energy, spin–orbit coupling, a Hubbard U or long-range dispersion forces."}, "structure": {"cell": {"a": 8.307}, "sites": [["Co", "8c", 0.25, 0.25, 0.25], ["As", "24g", 0, 0.1515, 0.3417]], "relaxed_in": "revPBE", "starting_structure": "a measured one from the Crystallography Open Database", "before_relaxation": {"space_group": "Im-3", "cell": {"a": 8.195}, "sites": [["Co", "8c", 0.25, 0.25, 0.25], ["As", "24g", 0, 0.1503, 0.3431]]}}, "values": {"volume_Å3_per_atom": 17.92, "density_g_per_cm3": 6.57, "formation_energy_eV_per_atom": -0.232, "band_gap_eV": 0.0, "magnetic_order": "none"}, "measured": ["Measured at an unlisted temperature: a = 8.195 Å (Mandel and Donohue, Acta Crystallographica B 27, 2288, 1971; COD 2106188). The relaxed volume is 4.2% larger. In the measured cell, the relaxed fractional coordinates put every atom within 0.02 Å of its measured place."], "notes_on_the_results": {"notes": ["Relaxed CoAs₃: space group Im-3, 16 atoms in the primitive cell, 17.92 Å³ per atom, 6.57 g/cm³", "Neighbours: Co has 6 As at 2.36 Å [CoAs₆ octahedron, angles 85 to 95°]. As has 2 Co at 2.36 Å and 2 As at 2.52 and 2.63 Å.", "Formation energy: −0.232 eV per atom, from ferromagnetic hcp Co (space group P6_3/mmc) and grey As (space group R-3m).", "Magnetism: no moments. No lower state came from starting with parallel spins.", "Band gap (revPBE): none, or under 0.05 eV, as the valence and conduction bands touch or nearly do. The density of states at the Fermi level, averaged over about 0.1 eV, is under 0.02 per eV per atom."]}, "run_times": {"this_calculation": ["revPBE single point, 5 runs (16 atoms): from 3 s (5×5×5 k-mesh, light settings) to 17 s (5×5×5 k-mesh, spin-polarised, light settings) on 4 vCPUs (AMD EPYC), summing to 49 s.", "revPBE relaxation (16 atoms, 6×6×6 k-mesh, 5 steps): 14 s on 16 vCPUs (AMD EPYC).", "revPBE single point with band energies, 2 runs (16 atoms, 6×6×6 k-mesh): 7 s (bands at 2 k-points) and 21 s (bands at 59 k-points) on 4 vCPUs (AMD EPYC).", "revPBE single point with band energies (16 atoms, 6×6×6 k-mesh, bands at 151 k-points): 13 s on 16 vCPUs (AMD EPYC).", "Together these used 12 vCPU-minutes."]}}